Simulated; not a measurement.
{"formula": "Ti5NiSb3", "space_group": "P6_3/mcm", "property": "relaxed structure and formation energy", "method": {"name": "r²SCAN", "program": "dft", "known_error": "On magnetic metals in our tests, it missed measured formation enthalpies by 0.08 eV per atom and volumes by 2% on average. Its competing phases and elements may have used one too. Put on one zero, their energies agreed within 0.13 meV per atom in nine of ten, but about one magnetic run in fifty ended in another state."}, "notes": ["A learned potential took the relaxation's first steps, and DFT finished it. No distortion of lower symmetry was looked for, except any that an order of spins or orbitals brings, so the crystal may be unstable against one.", "The values with spin–orbit coupling rest on a further run, with no atom moved and the spins started along c. All the others leave it out.", "The hull is built from a list of measured and predicted phases of these elements, in the same method. Most of those were relaxed by a learned potential and then loosely by DFT, which in a few left the potential's cell as it was.", "In our tests the cohesive energies of 22 transition metals missed by 0.4 eV per atom on average, and a compound carries its elements' errors in proportion.", "The states at the Fermi level are averaged over about 0.1 eV.", "A label such as Ti1 counts that element's sites, in the structure's order.", "The formation energy is relative to ω-Ti (lower in r²SCAN than its usual form), ferromagnetic fcc Ni and rhombohedral Sb.", "Our list of phases has no other structure of this formula, so none was compared."], "caution": "Some of these results are doubtful; see the notes after them.", "structure": {"cell": {"a": 8.149, "c": 5.427}, "sites": [["Ti", "4d", "1/3", "2/3", 0], ["Ti", "6g", 0.259, 0, 0.25], ["Ni", "2b", 0, 0, 0], ["Sb", "6g", 0.6139, 0, 0.25]], "relaxed_in": "r²SCAN", "before_relaxation": {"source": "a calculated one from the Materials Cloud three-dimensional crystals database, as copied in the data set Massive Atomic Diversity", "space_group": "P6_3/mcm", "cell": {"a": 8.082, "c": 5.377}, "sites": [["Ti", "4d", "1/3", "2/3", 0], ["Ti", "6g", 0.2608, 0, 0.25], ["Ni", "2b", 0, 0, 0], ["Sb", "6g", 0.6145, 0, 0.25]]}}, "values": {"formation_energy_eV_per_atom": -0.575, "energy_above_hull_meV_per_atom": 4, "cohesive_energy_eV_per_atom": 4.54, "band_gap_eV": 0.0, "states_at_fermi_level_per_eV_per_atom": 0.65, "unenhanced_sommerfeld_coefficient_mJ_per_K2_per_mol_of_atoms": 1.52, "density_g_per_cm3": 7.06, "volume_Å3_per_atom": 17.34, "magnetic_order": "antiferromagnetic", "kind_of_order_is_decided_in_this_method": false, "net_moment_μB_per_formula_unit": 0.0, "formation_energy_with_spin_orbit_eV_per_atom": -0.573, "band_gap_with_spin_orbit_eV": 0.0, "states_at_fermi_level_with_spin_orbit_per_eV_per_atom": 0.64, "dimensions_of_bonding": 3, "is_polar": false, "nearest_neighbours_Å": {"Ti–Ni": 2.51, "Ti–Ti": 2.71, "Ti–Sb": 2.78}, "neighbours": {"Ti1": "8 Ti (2 at 2.71 and 6 at 3.35 Å) and 6 Sb at 2.87 Å", "Ti2": "2 Ni at 2.51 Å (65° apart), 5 Sb (2 at 2.78, 1 at 2.89 and 2 at 2.90 Å) and 8 Ti (4 at 3.35 and 4 at 3.44 Å)", "Ni": "6 Ti at 2.51 Å and 2 Ni at 2.71 Å", "Sb": "9 Ti at 2.78 to 2.90 Å and 2 Sb at 3.29 Å"}, "shortest_distances_of_other_pairs_Å": {"Ni–Sb": 3.43}, "lowest_mixture_of_other_formulas": [{"formula": "Ti10NiSb5", "space_group": "I422", "share_of_atoms": 0.7, "formation_energy_eV_per_atom": -0.568, "structure_is_by_analogy": true}, {"formula": "Ti3Ni4Sb4", "space_group": "I-42m", "share_of_atoms": 0.185, "formation_energy_eV_per_atom": -0.629, "structure_is_from": "OQMD"}, {"formula": "Ti10Sb7", "space_group": "P-31m", "share_of_atoms": 0.115, "formation_energy_eV_per_atom": -0.566, "structure_is_by_analogy": true}], "energy_above_that_mixture_meV_per_atom": 4}, "notes_on_the_results": {"notes": ["The relaxed crystal is itself among the listed phases, one built by analogy with a form of Hf₅NiSb₃.", "The magnetic order is undecided, since the lowest states are too close to rank with confidence. DFT often gives a metal weak moments that the real one lacks, so this one's may not be real."]}, "run_times": {"relaxation_and_ground_state": ["r²SCAN single point, 2 runs (18 atoms): 15 s (200 k-points, light settings) and 20 s (45 k-points, spin-polarised) on 4 vCPUs (AMD EPYC).", "r²SCAN single point, 9 runs (spin-polarised): from 13 s (18 atoms, 200 k-points, light settings) to 2.5 min (36 atoms, 144 k-points, light settings) on 16 vCPUs (AMD EPYC), summing to 9.0 min.", "r²SCAN relaxation (18 atoms, 175 k-points, spin-polarised, 5 steps): 23 s on 16 vCPUs (AMD EPYC).", "r²SCAN single point with band energies (36 atoms, 162 k-points, bands at 100 k-points, spin-polarised): 2.4 min on 16 vCPUs (AMD EPYC).", "r²SCAN single point with density of states (36 atoms, 30 k-points, 240-point k-mesh for the density of states, spin-polarised): 65 s on 16 vCPUs (AMD EPYC).", "r²SCAN+SOC single point with density of states (36 atoms, 30 k-points, 240-point k-mesh for the density of states): 34 min on 16 vCPUs (AMD EPYC).", "Together these used 13 vCPU-hours."]}}